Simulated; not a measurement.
{"step": "NH3* + O* → NH2* + OH*", "face": "C54-TiSi₂(111)", "about": "Part of a network of reactions for the thermal atomic layer deposition of TiSi2 on itself. The slab was cut from the crystal at rev-vdW-DF2's lattice (a = 4.805, b = 8.267, c = 8.541 Å), and is 6.9 Å thick, with its lowest 42% of atoms held and Si outermost. In rev-vdW-DF2 it had the lowest surface energy of 26 endings of 9 low-index faces that aren't polar, each in its smallest cell, at chemical potentials midway between those of the film's equilibria with its two neighbouring solids. In rev-vdW-DF2's tests of this slab with Cl, CO and an adatom, a finer k-mesh than the energies' moved an energy of adsorption by up to 0.01 eV (1.1%), a wider cell (where the site was the same) by 0.006 eV (0.5%), and more held layers by 0.04 eV (3.5%), where the percentages are of those energies' mean size. The film is taken to be this form of the crystal, though it may grow in another, or be amorphous.", "method": "Plane-wave PAW DFT in our DFT code. rev-vdW-DF2 made the structures and vibrations, from starts that learned potentials proposed, and r²SCAN+rVV10, optB88-vdW and RPBE are single points on those structures. optB88-vdW is close kin to rev-vdW-DF2, so their agreement shows little, and RPBE has no dispersion, so it binds large fragments too weakly. A star marks what is adsorbed. Each fragment is alone in its cell on a clean face, where a film that grows is crowded and rough. Energies are electronic, with no zero-point energy unless they say so. The slab is Ti24Si48, with its lowest 30 atoms held, in a cell of 1.36 nm² by 22.5 Å, with a dipole correction. Its k-mesh is 2×2 shifted for structures and 3×3 for energies, which are extrapolated from a Gaussian smearing of 0.2 eV. Each energy had a search for lower electronic states. rev-vdW-DF2's also tested for a magnet, and the other methods have spin only where it found one. Wavenumbers are with the slab held still, so by the reduced mass the stretch of a bond to one of its atoms is too low, by up to about half where that atom is much the lighter. Reactants and products are each at their lowest found, and apart, from runs that aren't among those timed here. Atoms count as bonded within 1.22 times the sum of their covalent radii plus 0.1 Å, and hollows of different stacking aren't told apart.", "search": "The learned potential PET-MAD began 18 scans and 40 guesses with the bonds half made, and refined the lowest, which it also tried at 24 other places. Another learned potential climbed from 32 copies of the lowest tops. DFT tried 4 of the lowest paths, and a lower one may exist. Moves between sites and conformers are taken to be faster than the step. One calculator jumped between all these structures, which is the likely cause of any warning on its trajectory's energy.", "known_errors": ["Against 15 barriers of small molecules on Ru, Rh, Ir and NiAl, derived from measurements (three are those of functionals that match molecular beams, one of them RPBE), the mean absolute error was 0.41 eV (46% of the mean size) in rev-vdW-DF2, 0.50 (55%) in r²SCAN+rVV10, 0.35 (39%) in optB88-vdW and 0.16 (18%) in RPBE. On average rev-vdW-DF2 put the 7 from the gas 0.56 eV (77%) too low, the 5 splittings on the surface 0.29 eV (31%) too low and the 3 recombinations 0.28 eV (22%) too high. In rev-vdW-DF2, 29 differences between them of over 0.2 eV (0.87 on average) were 58% off, and 86% had the right sign. So rev-vdW-DF2 missed our pass mark (0.2 eV and 25%, with differences under 50% off and 85% right in sign). RPBE met it. Trends between faces are barely tested. No measured case had a halogen, a precursor or a large ligand, or was on Mo or a silicide.", "A random 162 steps were searched again on PET-MAD alone, about three times as hard and from another seed. In rev-vdW-DF2 its top was over 0.1 eV lower (about 14% of a typical barrier) in 24, and that much higher in 11. Only 10 of the lower ones were converged saddles that lead to the products, and those were at most 0.5 eV lower.", "As a test of the program alone, VASP made r²SCAN+rVV10 single points on the same structures for 1099 steps of smaller fragments without spin. Its barriers differed from our DFT code's by a mean 0.004 eV (0.6% of their mean size), and by at most 0.03."], "outcome": "The top is a saddle that was converged on DFT's forces, with a negative curvature along its mode. DFT relaxations from its two sides gave the structures before and after it. Those could stop at 0.05 eV/Å, so either may be a shelf and no true minimum.", "top_above_the_reactants_eV": {"rev-vdW-DF2": 0.58, "r²SCAN+rVV10": 0.68, "optB88-vdW": 0.6, "RPBE": 0.62, "range": "0.10 eV, 16% of their mean size (0.10 eV without RPBE)"}, "reaction_energy_eV": {"rev-vdW-DF2": 0.18, "r²SCAN+rVV10": 0.14, "optB88-vdW": 0.25, "RPBE": 0.22, "range": "0.11 eV, 56% of their mean size (0.11 eV without RPBE)", "signs": "agree"}, "rates": {"about": "By transition-state theory, at kT/h over the highest in free energy of the top and the two sides, with no tunnelling, diffusion or count of equivalent paths. Where two fragments meet, a constant is per site, and is to be multiplied by both coverages. The adsorbate's atoms vibrate harmonically on a rigid slab, with imaginary modes and those under 50 cm⁻¹ raised to that, which understates the entropy of what is loosely bound.", "°C": [200, 300, 400], "forward": {"rev-vdW-DF2_zero_point_change_to_the_top_eV": -0.13, "rev-vdW-DF2_prefactor_over_the_top_at_300_°C_per_s": "1.7e+12", "log10_rate_constant_per_s": {"rev-vdW-DF2": [7.5, 8.3, 8.9], "r²SCAN+rVV10": [6.4, 7.4, 8.1], "optB88-vdW": [7.2, 8.1, 8.7], "RPBE": [7.1, 8.0, 8.6], "range": [1.1, 0.9, 0.8], "range_without_RPBE": [1.1, 0.9, 0.8]}}, "backward": {"rev-vdW-DF2_zero_point_change_to_the_top_eV": -0.1, "rev-vdW-DF2_prefactor_over_the_top_at_300_°C_per_s": "3.4e+12", "log10_rate_constant_per_s": {"rev-vdW-DF2": [9.4, 9.9, 10.3], "r²SCAN+rVV10": [7.8, 8.6, 9.2], "optB88-vdW": [9.8, 10.3, 10.6], "RPBE": [9.3, 9.9, 10.3], "range": [2.0, 1.7, 1.4], "range_without_RPBE": [2.0, 1.7, 1.4]}}}, "in_rev-vdW-DF2": {"apart": {"NH3*": "N to 1 Ti", "O*": "O to 1 Si and 1 Ti", "NH2*": "N to 1 Si and 1 Ti", "OH*": "O to 1 Si and 1 Ti"}, "along_the_path": {"before": {"eV_against_the_top_on_the_structures_mesh": -0.53, "parting_N1–H4_Å": 1.04, "forming_H4–O5_Å": 2.3, "bonded": "N to 1 Si; O to 1 Si and 1 Ti"}, "top": {"eV_against_the_top_on_the_structures_mesh": 0.0, "parting_N1–H4_Å": 1.46, "forming_H4–O5_Å": 1.15, "bonded": "N to 1 Si; O to 1 Si and 1 Ti"}, "after": {"eV_against_the_top_on_the_structures_mesh": -0.05, "parting_N1–H4_Å": 2.04, "forming_H4–O5_Å": 1.01, "bonded": "N to 1 Si; O to 1 Si and 1 Ti"}}, "at_the_top": {"bonds_to_the_slab_Å": {"N1–Si(s)": [1.89], "O5–Si(s)": [1.69], "O5–Ti(s)": [2.16]}, "own_bonds_Å": {"N1–H2": 1.03, "N1–H3": 1.03, "H4–O5": 1.15}, "bader_charge_e": -1.53, "bader_charges_e": {"N1": -1.36, "H2": 0.36, "H3": 0.35, "H4": 0.57, "O5": -1.45}, "work_function_eV": {"clean": 4.68, "with_it": 4.28}, "d_band_centre_of_the_bonded_atoms_when_clean_eV": 1.13, "largest_move_of_a_slab_atom_Å": 0.7, "wavenumbers_cm-1": "603i 146 194 272 391 479 619 761 831 890 1282 1413 1505 3313 3397", "structure_Å": "N1 0.00 0.00 1.60; H2 0.36 0.68 2.29; H3 -0.57 -0.68 2.12; H4 1.16 -0.77 1.17; O5 2.05 -1.41 0.84; Si(s) -0.99 0.85 0.23; Ti(s) 3.20 -0.87 -0.91; Si(s) 1.75 -2.90 0.10"}}, "run_times": ["a search for a fragment's poses with the learned potential PET-MAD (76 atoms): 162 s on 16 vCPUs (AMD EPYC).", "a search for a step's saddles with the learned potential PET-MAD (77 atoms): 723 s on 16 vCPUs (AMD EPYC).", "rev-vdW-DF2 search for a saddle and its ends in our DFT code, with the learned potential PET-MAD choosing the steps, 2 runs (77 atoms): 370 to 760 s each on 16 vCPUs (AMD EPYC, Intel Xeon).", "rev-vdW-DF2 relaxation of a slab in our DFT code (72 atoms): 25 s on 16 vCPUs (AMD EPYC).", "rev-vdW-DF2 single point on a slab in our DFT code, with a search for lower electronic states, 3 runs (72 to 77 atoms): 15 to 176 s each on 16 vCPUs (AMD EPYC).", "r²SCAN+rVV10 single point on a slab in our DFT code, with a search for lower electronic states, 2 runs (72 to 77 atoms): 68 to 94 s each on 16 vCPUs (AMD EPYC).", "optB88-vdW single point on a slab in our DFT code, with a search for lower electronic states, 2 runs (72 to 77 atoms): 23 to 41 s each on 16 vCPUs (AMD EPYC).", "RPBE single point on a slab in our DFT code, with a search for lower electronic states, 2 runs (72 to 77 atoms): 29 to 31 s each on 16 vCPUs (AMD EPYC).", "searches for saddles and their ends with a learned potential, and not DFT (77 atoms): 22 s on one shared H100.", "rev-vdW-DF2 force constants of an adsorbate by finite differences in our DFT code (77 atoms): 387 s on 16 vCPUs (AMD EPYC)."]}